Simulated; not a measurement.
{"formula": "HfZr2Ni3PdAs4", "space_group": "Pm", "property": "Bader charges", "method": {"name": "r²SCAN, with Bader's analysis of the density", "program": "our DFT code", "known_error": "In our tests on over 100 crystals, our DFT code's and VASP's mean charges of an element differed by 0.01 e in the median, and by about 0.3 e at most, in perchlorates, where our DFT code's match a calculation with all the electrons."}, "notes": ["Sites are numbered by element in the order of the structure's list, and are given only where an element's atoms differ by 0.05 e or more.", "A Bader charge is not an oxidation state: in a salt it's usually smaller, and in an alloy it also counts how the atoms share the space.", "Our own script averages the atoms' charges, and gives any maximum of the density on a bond between two like atoms of a non-metal or metalloid to those atoms.", "Electrons between the atoms, as in an electride, count as an atom's unless the density has a maximum there.", "The values leave out spin–orbit coupling."], "values": {"mean_charges_e": {"Hf": 1.67, "Zr": 1.63, "Ni": -0.21, "Pd": -0.44, "As": -0.97}, "charges_of_unlike_sites_e": {"Zr1": 1.59, "Zr2": 1.68, "Ni1": -0.18, "Ni2": -0.23, "Ni3": -0.22, "As1": -0.91, "As2": -0.77, "As3": -1.03, "As4": -1.14}, "mean_basin_volumes_Å3": {"Hf": 13.8, "Zr": 13.7, "Ni": 13.1, "Pd": 18.9, "As": 20.9}}, "structure": {"cell": {"a": 6.523, "b": 3.83, "c": 7.323, "beta": 89.97}, "sites": [["Hf", "1a", 0, 0, 0], ["Zr", "1a", 0.4863, 0, 0.8749], ["Zr", "1b", 0.5463, 0.5, 0.4911], ["Ni", "1a", 0.3939, 0, 0.2428], ["Ni", "1b", 0.1769, 0.5, 0.7465], ["Ni", "1b", 0.6415, 0.5, 0.1254], ["Pd", "1a", 0.8793, 0, 0.6132], ["As", "1a", 0.2597, 0, 0.5549], ["As", "1a", 0.7704, 0, 0.2882], ["As", "1b", 0.2709, 0.5, 0.0833], ["As", "1b", 0.7811, 0.5, 0.8197]], "relaxed_in": "r²SCAN", "starting_structure": "a calculated one from the Open Quantum Materials Database"}, "ground_state": {"method": "r²SCAN", "program": "our DFT code", "energy_above_hull_meV_per_atom": 41, "magnetic_order": "none"}, "run_times": {"this_property": ["Our DFT code, r²SCAN single point with Bader charges (11 atoms, 480 k-points): 40 s on 16 vCPUs (AMD EPYC)."]}}